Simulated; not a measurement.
{"formula": "Ca2RhPt3Si4", "space_group": "P-4m2", "property": "relaxed structure and formation energy", "method": {"name": "r²SCAN", "program": "dft", "known_error": "On alloys and other crystals with few anions or none in our tests, it missed measured formation enthalpies by 0.05 eV per atom and volumes by 1.5% on average. Its competing phases and elements may have used one too. Put on one zero, their energies agreed within 0.13 meV per atom in nine of ten, but about one magnetic run in fifty ended in another state."}, "notes": ["A learned potential took the relaxation's first steps, and DFT finished it. No distortion of lower symmetry was looked for, except any that an order of spins or orbitals brings, so the crystal may be unstable against one.", "The values with spin–orbit coupling rest on a further run, with no atom moved. All the others leave it out.", "The hull is built from a list of measured and predicted phases of these elements, in the same method. Most of those were relaxed by a learned potential and then loosely by DFT, which in a few left the potential's cell as it was.", "In our tests the cohesive energies of 22 transition metals missed by 0.4 eV per atom on average, and a compound carries its elements' errors in proportion.", "The states at the Fermi level are averaged over about 0.1 eV.", "A label such as Pt1 counts that element's sites, in the structure's order.", "The formation energy is relative to fcc Ca, fcc Rh, fcc Pt and diamond Si.", "Our list of phases has no other structure of this formula, so none was compared."], "values": {"formation_energy_eV_per_atom": -1.036, "energy_above_hull_meV_per_atom": 0, "cohesive_energy_eV_per_atom": 5.57, "band_gap_eV": 0.0, "states_at_fermi_level_per_eV_per_atom": 0.31, "unenhanced_sommerfeld_coefficient_mJ_per_K2_per_mol_of_atoms": 0.73, "density_g_per_cm3": 8.58, "volume_Å3_per_atom": 17.04, "magnetic_order": "none", "formation_energy_with_spin_orbit_eV_per_atom": -1.029, "band_gap_with_spin_orbit_eV": 0.0, "states_at_fermi_level_with_spin_orbit_per_eV_per_atom": 0.32, "dimensions_of_bonding": 3, "is_polar": false, "nearest_neighbours_Å": {"Pt–Si": 2.42, "Rh–Si": 2.44, "Ca–Pt": 3.13}, "neighbours": {"Ca": "6 Pt (4 at 3.13 and 2 at 3.28 Å), 8 Si (4 at 3.15 and 4 at 3.23 Å) and 2 Rh at 3.28 Å", "Rh": "4 Si at 2.44 Å, 4 Pt at 2.90 Å and 4 Ca at 3.28 Å", "Pt1": "4 Si at 2.44 Å, 4 Rh at 2.90 Å and 4 Ca at 3.28 Å", "Pt2": "5 Si (1 at 2.42 and 4 at 2.44 Å) and 4 Ca at 3.13 Å", "Si1 and Si2": "4 Pt at 2.44 Å, 4 Si at 2.90 Å and 4 Ca at 3.23 Å [distorted cuboctahedron]", "Si3": "3 Pt (1 at 2.42 and 2 at 2.44 Å), 2 Rh at 2.44 Å and 4 Ca at 3.15 Å"}, "shortest_distances_of_other_pairs_Å": {"Pt–Pt": 3.91}, "lowest_mixture_of_other_formulas": [{"formula": "CaPt2Si2", "space_group": "P4/nmm", "share_of_atoms": 0.75, "formation_energy_eV_per_atom": -1.013, "structure_is_by_analogy": true}, {"formula": "CaRh2Si2", "space_group": "I4/mmm", "share_of_atoms": 0.25, "formation_energy_eV_per_atom": -1.046, "structure_is_from": "the Materials Project"}], "energy_above_that_mixture_meV_per_atom": -15}, "structure": {"cell": {"a": 4.1, "c": 10.134}, "sites": [["Ca", "2g", 0, 0.5, 0.2533], ["Rh", "1a", 0, 0, 0], ["Pt", "1b", 0.5, 0.5, 0], ["Pt", "2g", 0, 0.5, 0.6297], ["Si", "1c", 0.5, 0.5, 0.5], ["Si", "1d", 0, 0, 0.5], ["Si", "2g", 0, 0.5, 0.8687]], "relaxed_in": "r²SCAN", "before_relaxation": {"source": "a calculated one from the Alexandria database", "space_group": "P-4m2", "cell": {"a": 4.116, "c": 10.246}, "sites": [["Ca", "2g", 0, 0.5, 0.2531], ["Rh", "1a", 0, 0, 0], ["Pt", "1b", 0.5, 0.5, 0], ["Pt", "2g", 0, 0.5, 0.6304], ["Si", "1c", 0.5, 0.5, 0.5], ["Si", "1d", 0, 0, 0.5], ["Si", "2g", 0, 0.5, 0.8685]]}}, "notes_on_the_results": {"notes": ["The relaxed crystal is itself among the listed phases, one from Alexandria.", "No lower state came from starting with parallel or opposed spins."]}, "run_times": {"relaxation_and_ground_state": ["The learned potential PET-MAD, first guess at the structure, which DFT may not use (10 atoms): 19 s on 4 vCPUs (AMD EPYC).", "r²SCAN single point, 10 runs: from 10 s (10 atoms, 196 k-points, light settings) to 80 s (20 atoms, 98 k-points, spin-polarised, light settings) on 4 vCPUs (AMD EPYC), summing to 5.2 min.", "r²SCAN single point (20 atoms, 128 k-points, spin-polarised, light settings): 28 s on 16 vCPUs (AMD EPYC).", "r²SCAN relaxation, 2 runs (10 atoms): 14 s (256 k-points, 4 steps) and 17 s (576 k-points, 5 steps) on 16 vCPUs (AMD EPYC).", "r²SCAN single point with band energies (10 atoms, 256 k-points, bands at 148 k-points): 15 s on 16 vCPUs (AMD EPYC).", "r²SCAN single point with density of states (10 atoms, 147 k-points, 1,176-point k-mesh for the density of states): 20 s on 4 vCPUs (AMD EPYC).", "r²SCAN+SOC single point with density of states (10 atoms, 147 k-points, 1,176-point k-mesh for the density of states): 47 s on 16 vCPUs (AMD EPYC).", "Together these used 56 vCPU-minutes."]}}